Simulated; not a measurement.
{"formula": "MgAl2O4", "space_group": "Fd-3m", "property": "Seebeck coefficient against doping and temperature", "of": {"carriers": "electrons"}, "method": {"name": "Boltzmann equation at a constant relaxation time, on HSE06's bands with spin–orbit coupling, as our own script fitted them to its levels and r²SCAN's", "program": "The DFT code and BoltzTraP2 26.3.1", "known_error": "In our only tests with gaps over 1 eV in r²SCAN, on three oxides and TiCoSb, whose gaps reach 2.2 eV, it fell short of all 14 measured coefficients, typically by a third."}, "notes": ["BoltzTraP2 interpolated the bands from 79 k-points that symmetry leaves distinct, and misses further points near the edges by about 1 meV.", "Each mass is that of one parabolic band with as many electrons and the same conductivity or Seebeck coefficient.", "While one sign of carrier conducts, the coefficient depends on how the relaxation time changes with energy, and not on its length. The second set of values has scattering in proportion to the density of states, which in doped crystals missed measurements by more, nearly always falling short, and sometimes had the wrong sign.", "The highest power factor is sought among the dopings of 10¹⁷ to 10²¹ per cm³ that give the coefficient the carriers' own sign, and leave the Fermi level within 0.5 eV of the gap.", "Doping only moves the Fermi level in the static crystal's bands, which is crude at 10²¹ per cm³. Phonon drag and polarons are left out, and whether the crystal can be so doped or so heated isn't calculated.", "The remaining notes are on the crystal's structure and ground state.", "The gap in r²SCAN is typically 20 to 30% too narrow, by our tests."], "caution": "Some of these results are doubtful; see the notes after them.", "structure": {"origin_choice": 2, "cell": {"a": 8.084}, "sites": [["Mg", "8a", 0.125, 0.125, 0.125], ["Al", "16d", 0.5, 0.5, 0.5], ["O", "32e", 0.2636, 0.2636, 0.2636]], "relaxed_in": "r²SCAN", "starting_structure": "a measured one from the Crystallography Open Database"}, "values": {"net_doping_per_cm3": [1e+18, 1e+19, 1e+20, 1e+21], "seebeck_coefficient_microvolt_per_K": {"300 K": [-372, -184, -54, null], "600 K": [-462, -267, -102, null], "900 K": [-515, -319, -140, null]}, "seebeck_coefficient_with_scattering_by_density_of_states_microvolt_per_K": {"300 K": [-323, -144, -34, null], "600 K": [-413, -222, -69, null], "900 K": [-466, -271, -100, null]}, "conductivity_over_relaxation_time_1e18_per_ohm_m_s": {"300 K": [0.072, 0.71, 6.8, null], "600 K": [0.07, 0.7, 6.7, null], "900 K": [0.068, 0.68, 6.6, null]}, "fermi_level_above_the_conduction_band_bottom_eV": {"300 K": [-0.04, 0.03, 0.19, null], "600 K": [-0.15, -0.02, 0.18, null], "900 K": [-0.27, -0.08, 0.16, null]}, "conductivity_mass_in_electron_masses": {"300 K": [0.39, 0.4, 0.41, null], "600 K": [0.4, 0.4, 0.42, null], "900 K": [0.41, 0.41, 0.43, null]}, "seebeck_mass_in_electron_masses": {"300 K": [0.39, 0.39, 0.39, null], "600 K": [0.39, 0.39, 0.4, null], "900 K": [0.39, 0.39, 0.4, null]}, "highest_power_factor_over_relaxation_time_1e10_W_per_m_K2_s": {"300 K": 2.6, "600 K": 7.2, "900 K": 13}, "doping_at_that_power_factor_per_cm3": {"300 K": 2e+19, "600 K": 6e+19, "900 K": 1e+20}, "seebeck_coefficient_at_that_power_factor_microvolt_per_K": {"300 K": -130, "600 K": -132, "900 K": -135}, "gap_of_these_bands_eV": 7.18}, "ground_state": {"method": "r²SCAN", "program": "dft", "energy_above_hull_meV_per_atom": 0, "magnetic_order": "none"}, "notes_on_the_results": {"notes": ["The bands are r²SCAN's, corrected by a fit to HSE06's own levels at 52 k-points. Near the edges the fit misses a point that is left out of it by about 1 meV, on average.", "The bands have a gap of 7.18 eV, against a gap of 6.19 eV in r²SCAN with spin–orbit coupling.", "Within 0.3 eV of their bottom, the conduction bands have minima at Γ (one valley).", "A null Seebeck coefficient at one doping is where the Fermi level would lie over 0.5 eV beyond the gap, which wasn't calculated."]}, "run_times": {"this_property": ["r²SCAN+SOC single point with band energies, 2 runs (14 atoms, 4×4×4 k-mesh): 10 s (bands at 20 k-points) and 15 s (bands at 73 k-points) on 16 vCPUs (AMD EPYC).", "r²SCAN+SOC single point with band energies, 2 runs (14 atoms, 4×4×4 k-mesh): 22 s (bands at 10 k-points) and 24 s (bands at 4 k-points) on 4 vCPUs (Intel Xeon).", "Gaussian-process model of a hybrid's correction to the bands, 3 runs: 2 s each on 4 vCPUs (AMD EPYC), summing to 6 s.", "HSE06+SOC single point with band energies, 2 runs (14 atoms, 3×3×3 k-mesh, light settings): 3.8 min (bands at 20 k-points) and 5.9 min (bands at 28 k-points) on 16 vCPUs (AMD EPYC).", "BoltzTraP2, band interpolation and Boltzmann transport (14 atoms, 12 bands, 79 irreducible k-points): 8 s on 4 vCPUs (AMD EPYC).", "BoltzTraP2, band interpolation and search for valleys (14 atoms, 12 bands, 79 irreducible k-points): 3 s on 4 vCPUs (AMD EPYC).", "Together these used 2.8 vCPU-hours."]}}